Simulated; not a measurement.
{"formula": "K3Dy2HoSe6", "space_group": "C2/m", "property": "effective masses", "method": {"name": "r²SCAN+rVV10 without spin–orbit coupling or phonons, as the bare bands' conductivity masses, averaged over each edge's carriers at 300 K", "program": "Our DFT code and BoltzTraP2 26.3.1", "known_error": "We have no test with 4f electrons in the core, and in our tests against HSE06 with spin–orbit coupling, r²SCAN's mean masses were 8% off for the electrons of 12 semiconductors and 13% off for the holes of nine, which were mostly too light."}, "notes": ["A carrier's mass is the harmonic mean over directions.", "The distance to the next band is the least at one k-point, among the states within 0.1 eV of the edge.", "Real 4f levels, which are left out, can lie within the gap, and then take the place of a band edge.", "Coordinates of k are in the reciprocal axes of the conventional cell.", "The remaining notes are on the crystal's structure and ground state.", "Dy and Ho are calculated as trivalent, with their 4f electrons held in the core, so those moments and levels are left out. Their PAW files are pslibrary's, regenerated with an added f projector that was set by agreement with VASP.", "The gap in r²SCAN+rVV10 is usually too narrow, but the 4f levels that are left out, above all Pr's and Tb's, can really lie inside a wide gap, and make the real one narrower still."], "structure": {"cell": {"a": 7.205, "b": 12.477, "c": 7.924, "beta": 107.65}, "sites": [["K", "2a", 0, 0, 0], ["K", "4g", 0, 0.3331, 0], ["Dy", "4h", 0, 0.1666, 0.5], ["Ho", "2d", 0, 0.5, 0.5], ["Se", "4i", 0.2369, 0, 0.7073], ["Se", "8j", 0.2352, 0.3339, 0.7072]], "relaxed_in": "r²SCAN+rVV10", "starting_structure": "a calculated one from the Alexandria database"}, "values": {"electron_mass_mₑ": 0.51, "electron_masses_by_direction_mₑ": {"along a": 0.45, "along b": 0.45, "normal to the ab plane": 0.71}, "electron_density_of_states_mass_mₑ": 1.3, "effective_density_of_conduction_states_at_300_K_per_cm3": 3.9e+19, "conduction_bottom_at": "zone-boundary point k = (0, 1, 0)", "distance_to_the_next_conduction_band_eV": 0.39, "hole_mass_mₑ": 0.68, "hole_masses_by_direction_mₑ": {"along b": 0.49, "along a": 0.49, "normal to the ab plane": 3.0}, "hole_density_of_states_mass_mₑ": 1.3, "effective_density_of_valence_states_at_300_K_per_cm3": 3.9e+19, "valence_top_at": "Γ", "distance_to_the_next_valence_band_eV": 0.0}, "ground_state": {"method": "r²SCAN+rVV10", "program": "our DFT code", "energy_above_hull_meV_per_atom": 0, "magnetic_order_without_4f_moments": "none"}, "notes_on_the_results": {"notes": ["Two bands meet at the valence top, to within 5 meV."]}, "run_times": {"this_property": ["Our DFT code, r²SCAN+rVV10 single point with band energies, 6 runs (12 atoms, 30 k-points): from 10 s (bands at 53 k-points) to 40 s (bands at 320 k-points) on 16 vCPUs (Intel Xeon), summing to 3.1 min.", "BoltzTraP2, band interpolation and Boltzmann transport (12 atoms, 6 bands, 775 irreducible k-points): 25 s on 4 vCPUs (AMD EPYC).", "Together these used 51 vCPU-minutes."]}}